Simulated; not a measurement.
{"formula": "Cu2ZnSnSe4", "space_group": "I-42m", "property": "the optical frequencies, with the atoms that move in each", "method": {"name": "lattice dynamics at Γ, starting from the crystal as relaxed in OFR2", "program": "VASP 6.6.1", "run_in": "OFR2", "as_run": ["VASP calculated the vibrations at Γ from displacements in OFR2, for the relaxed crystal."], "in_general": "The harmonic frequencies at the zone centre of the primitive cell are calculated in the ground state's own method and magnetic order, for a metal or an insulator. They leave out the longitudinal shift, anharmonicity and the rest of the zone, so they can't show that a crystal is stable. Against 15 or more crystals' measurements, r²SCAN's and HSE06's highest frequency was typically 2 or 3% off, more if soft. Our DFT code gives the force constants, or VASP the forces on displaced atoms, from which our own scripts take them. The scripts impose the crystal's symmetry and the acoustic sum rule, and find the modes."}, "notes": ["VASP calculated the vibrations at Γ from displacements in OFR2, for the relaxed crystal."], "structure": {"cell": {"a": 5.654, "c": 11.321}, "sites": [["Cu", "4d", 0, 0.5, 0.25], ["Zn", "2a", 0, 0, 0], ["Sn", "2b", 0, 0, 0.5], ["Se", "8i", 0.2399, 0.2399, 0.1353]], "relaxed_in": "OFR2", "starting_structure": "a calculated one from the Materials Project"}, "values": {"lowest_optical_vibration_at_Γ_in_cm⁻¹": 56, "highest_vibration_at_Γ_without_the_longitudinal_shift_in_cm⁻¹": 227}, "notes_on_the_results": {"notes": ["Optical vibrations at Γ in cm⁻¹, each with the element that has the largest share of its kinetic energy: 56 (×2, 38% Se), 66 (71% Cu), 77 (35% Sn), 84 (×2, 38% Se), 154 (79% Cu), 157 (×2, 60% Cu), 174 (100% Se), 179 (100% Se), 187 (100% Se), 191 (×2, 48% Se), 202 (×2, 61% Se), 210 (71% Se), 216 (×2, 61% Se), 222 (51% Zn), 227 (60% Se).", "Each element's frequency in cm⁻¹, if one of its atoms moved in every primitive cell, all in step, with the other atoms held, as a root mean square over sites and directions: Cu 139, Zn 153, Sn 152 and Se 168. The root mean square of all the frequencies at Γ, with the three acoustic ones as zero, is 157 cm⁻¹."], "on_the_method": {"caveats": ["This is the stannite ordering. Neutron studies find the kesterite ordering, with Cu and Zn partly mixed."]}}, "run_times": {"this_calculation": ["VASP, OFR2 forces in one displaced cell for Γ phonons, 16 runs (8 atoms, 600 k-points): 2.7 to 13 min each on 16 vCPUs, summing to 1.8 h."]}}